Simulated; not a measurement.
{"formula": "CaRh2O4", "space_group": "Fd-3m", "property": "electric field gradients and quadrupole couplings", "method": {"name": "r²SCAN", "program": "dft", "known_error": "In our tests on 74 crystals, 83 quadrupole couplings of various elements lay typically 10% from the measured ones, and within 25% four times in five, though small ones can be far off."}, "notes": ["The gradients are for atoms at rest. Vzz is the tensor's principal value of largest size. A coupling is the size of eQVzz/h, for the isotope's tabulated quadrupole moment Q (Stone, IAEA, INDC(NDS)-0833, 2021).", "The remaining notes are on the crystal's structure and ground state.", "In our tests on compounds of Rh, Ir, Pd, Pt or Au with oxygen or a halogen, the gap in r²SCAN was typically 30 to 50% narrower than HSE06's, which may itself be too wide."], "values": {"sites": {"Ca": {"Vzz_1e21_V_per_m2": 0.0}, "Rh": {"Vzz_1e21_V_per_m2": -1.26, "asymmetry": 0.0}, "O": {"Vzz_1e21_V_per_m2": -5.66, "asymmetry": 0.0, "Vzz_axis": "along ⟨111⟩ (towards a neighbouring Ca)", "isotope": "17O", "quadrupole_coupling_size_MHz": 3.51, "highest_NQR_line_MHz": 1.05}}}, "structure": {"origin_choice": 2, "cell": {"a": 8.869}, "sites": [["Ca", "8a", 0.125, 0.125, 0.125], ["Rh", "16d", 0.5, 0.5, 0.5], ["O", "32e", 0.2691, 0.2691, 0.2691]], "relaxed_in": "r²SCAN", "starting_structure": "a calculated one from the Open Quantum Materials Database"}, "ground_state": {"method": "r²SCAN", "program": "dft", "energy_above_hull_meV_per_atom": 67, "magnetic_order": "none"}, "notes_on_the_results": {"notes": ["Among the atoms of O, Vzz lies along 4 different directions.", "By Löwdin's projections, O's p orbital along the axis of Vzz holds 1.72 electrons, and the two across it 1.61 each on average. These counts move charge from anions to cations, so they compare only between sites with like neighbours, and to about 0.03 electron. In our tests an imbalance of under 0.2 electron followed the gradient poorly.", "The remaining notes are on the crystal's structure and ground state.", "The crystal lies 67 meV per atom above another structure of this formula, a measured one (COD 4000544) in space group Pnma."]}, "run_times": {"this_property": ["r²SCAN single point with electric field gradients (14 atoms, 6×6×6 k-mesh): 7 s on 4 vCPUs (AMD EPYC).", "r²SCAN single point (14 atoms, 6×6×6 k-mesh): 8 s on 4 vCPUs (AMD EPYC).", "Together these used 60 vCPU-seconds."]}}